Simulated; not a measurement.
{"formula": "Cs2NaFeCl6", "space_group": "Fm-3m", "property": "relaxed structure and ground state", "method": {"name": "RPBE", "program": "dft", "in_general": "The crystal is relaxed with density functional theory in a plane-wave PAW code, using RPBE, a GGA functional, with spin. DFT starts from a learned potential's guess (PET-MAD or PET-OMat) where that lies near the starting structure, and from the starting structure too where the guess goes far. A few collinear magnetic orders are tried wherever a moment survives, and the relaxation keeps the starting symmetry unless such an order lowers it. All this is at 0 K, for perfectly ordered crystals, without zero-point energy, spin–orbit coupling, a Hubbard U or long-range dispersion forces."}, "values": {"volume_Å3_per_atom": 31.99, "density_g_per_cm3": 2.89, "formation_energy_eV_per_atom": -1.482, "band_gap_eV": 1.04, "least_direct_gap_eV": 1.04, "magnetic_order": "antiferromagnetic", "net_spin_moment_μB_per_formula_unit": 0.0, "largest_atomic_spin_moment_μB": 3.91}, "structure": {"cell": {"a": 10.856}, "sites": [["Cs", "8c", 0.25, 0.25, 0.25], ["Na", "4a", 0, 0, 0], ["Fe", "4b", 0.5, 0.5, 0.5], ["Cl", "24e", 0.2734, 0, 0]], "relaxed_in": "RPBE", "starting_structure": "a measured one from the Crystallography Open Database", "before_relaxation": {"space_group": "Fm-3m", "cell": {"a": 10.34}, "sites": [["Cs", "8c", 0.25, 0.25, 0.25], ["Na", "4a", 0, 0, 0], ["Fe", "4b", 0.5, 0.5, 0.5], ["Cl", "24e", 0.2696, 0, 0]]}}, "measured": ["Measured at 300 K: a = 10.340 Å (Wei et al., Journal of Materials Chemistry C, 2017; COD 7236989). The relaxed volume is 15.7% larger. In the measured cell, the relaxed fractional coordinates put every atom within 0.04 Å of its measured place."], "notes_on_the_results": {"notes": ["Relaxed Cs₂NaFeCl₆: space group Fm-3m, 10 atoms in the primitive cell, 31.99 Å³ per atom, 2.89 g/cm³", "Neighbours: Cs has 12 Cl at 3.85 Å [CsCl₁₂ cuboctahedron]. Na has 6 Cl at 2.97 Å [NaCl₆ octahedron]. Fe has 6 Cl at 2.46 Å [FeCl₆ octahedron]. Cl has 1 Fe at 2.46 Å, 1 Na at 2.97 Å and 4 Cs at 3.85 Å.", "Formation energy: −1.482 eV per atom, from bcc Cs (space group Im-3m), bcc Na (space group Im-3m), ferromagnetic bcc Fe (space group Im-3m) and Cl₂ molecules.", "Magnetism: antiferromagnetic, with no net moment. Spins are opposed in 2/3 of the Fe–Fe pairs at 7.68 Å and in none at 10.86 Å. The spins form alternating (100) layers, 5.4 Å apart. The moments within atomic spheres, whose radii are about 0.4 of each atom's shortest bond and so grow with it, are Fe ±3.91, Cl ±0.12 μB.", "This is the lowest state found from four collinear starts. On the structure relaxed from parallel spins, rougher runs with fewer k-points give the states these energies in meV per Fe, by the share of Fe–Fe pairs that are opposed: this order (2/3 at 7.68 Å), −5.8; half at 7.68 Å, −4.6; parallel, 0; no moments, +1744. With the full k-points, and relaxed only where that promised a gain, this state lies 5.8 meV per Fe below parallel spins. This order promised next to none, so its structure is the one to which the parallel start relaxed. In the list, the state at +1744 is a metal.", "Band gap (RPBE): 1.04 eV, direct. That is in the zone of the magnetic cell, which is twice as large as the crystal's primitive cell and folds its bands."]}, "run_times": {"this_calculation": ["RPBE single point, 9 runs: from 5 s (10 atoms, 3×3×3 k-mesh, light settings) to 30 s (20 atoms, 64 k-points, spin-polarised) on 4 vCPUs, summing to 1.7 min.", "RPBE relaxation (10 atoms, 4×4×4 k-mesh, spin-polarised, 5 steps): 16 s on 4 vCPUs (Intel Xeon).", "RPBE single point with band energies, 2 runs (20 atoms, 64 k-points, spin-polarised): 14 s (bands at 11 k-points) and 20 s (bands at 29 k-points) on 16 vCPUs (Intel Xeon).", "Together these used 17 vCPU-minutes."]}}